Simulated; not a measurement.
{"conductor": "CoSi (B20)", "boundary": "Σ3 (111) twin boundary", "disorientation_deg": 60.0, "series": ["The resistance of grain boundaries in CoSi (B20): twins by 180° on planes through [1-10]", "The resistance of grain boundaries in CoSi (B20): twins by 180° on planes through [11-2]", "The resistance of grain boundaries in CoSi (B20): the misorientation of the (111) twin, on other planes through [1-10]", "The resistance of the Σ3 (111) twin boundary in cubic conductors"], "method": "Landauer transmission at zero bias between two semi-infinite perfect crystals, from plane-wave PAW DFT in our DFT code, in r²SCAN, PBEsol and LDA, all on one structure. The junction's potential comes from a slab of 217 atoms, with about 25 Å or more of each crystal, k-points that span 57 Å or more, Fermi–Dirac occupations at 300 K and no search for lower electronic states. Each crystal's potential comes from a bulk run of its own. The plane waves fade out smoothly around 510 eV in r²SCAN, 390 eV in PBEsol and 510 eV in LDA. The conductance per area, G, is averaged over the electrons' energies at 300 K, with the atoms at rest, and is summed over 859 inequivalent k-points in r²SCAN, which the program refined. With G₁ and G₂ the perfect crystals' ballistic conductances, the specific resistance is 1/G − (1/G₁ + 1/G₂)/2, a formula that takes the arriving electrons' directions to be randomised. G is both spins' sum, as if they mixed freely in the crystals. 1 fΩ m² is 10⁻¹⁵ Ω m². In r²SCAN, PBEsol and LDA we left out the program's second self-consistent run, at 300 K and on refined k-points.", "structure_found_by": "The clean boundary is flat, ordered and at 0 K. 1,443 trials on interatomic potentials, ranked by the learned potential PET-MAD, proposed its forms, at the crystal's own composition. r²SCAN relaxed the best in a periodic bicrystal, whose boundaries are about 12 Å apart, and this is the lowest that ended soundly, or the simplest that ties with it. It was then set between two perfect crystals at r²SCAN's lattice, which were held at the offset of that bicrystal's grains, and r²SCAN relaxed the 18 Å between them again, in a slab with about 7 Å or more of each.", "tests": "On 15 ordered grain boundaries in 11 conductors, 25 Å of each crystal in the slab changed the resistance by at most 0.5%. Relaxing a region about 10 Å thicker around each of those boundaries changed its resistance by at most 2%. As a second code, SIESTA with TBtrans repeated 200 of our smaller ordered boundaries in PBEsol, on the same structures and by the same formula. Of those, 95 had a guest, and 183 were drawn at random. It gave no result on 2 more. Our DFT code's whole resistance differed from SIESTA's by a median 1.3%, and by at most 20%.", "lab_check": "We found no usable measurement of the resistance of a boundary or fault in such a compound. On elemental metals' clean boundaries this method missed its lab check, as in earlier studies, since real polycrystals resisted up to several times as much.", "doubts": ["Some of these results are doubtful; see the notes after them."], "results": {"r²SCAN": {"specific_resistance_fOhm_m2": 97.4, "conductance_per_fOhm_m2": 0.008913, "perfect_crystal's_ballistic_conductance_per_fOhm_m2": 0.0676, "percent_of_channels_reflected": 86.8, "specific_resistance_by_spin_fOhm_m2": {"up": 91.0, "down": 1250}, "program's_estimate_of_the_k_sum's_error_in_the_conductance_percent": 1.0}, "PBEsol": {"specific_resistance_fOhm_m2": 25.2, "conductance_per_fOhm_m2": 0.02621, "perfect_crystal's_ballistic_conductance_per_fOhm_m2": 0.0773, "percent_of_channels_reflected": 66.1, "specific_resistance_by_spin_fOhm_m2": {"up": 41.7, "down": 65.5}, "program's_estimate_of_the_k_sum's_error_in_the_conductance_percent": 0.8}, "LDA": {"specific_resistance_fOhm_m2": 22.3, "conductance_per_fOhm_m2": 0.02881, "perfect_crystal's_ballistic_conductance_per_fOhm_m2": 0.0804, "percent_of_channels_reflected": 64.2, "specific_resistance_by_spin_fOhm_m2": {"up": 42.3, "down": 50.5}, "program's_estimate_of_the_k_sum's_error_in_the_conductance_percent": 0.9}}, "range_across_methods_as_percent_of_their_mean": 155.6, "resistivity_that_one_such_boundary_across_a_line_every_10_nm_would_add_uOhm_cm": {"r²SCAN": 974, "PBEsol": 252, "LDA": 223}, "copper_calculated_likewise": {"boundary": "Σ5 (210)[001] symmetric tilt boundary", "specific_resistance_fOhm_m2": {"r²SCAN": 0.142, "PBEsol": 0.14, "LAK": 0.146}, "this_boundary's_over_that": {"r²SCAN": 690, "PBEsol": 180}}, "the_boundary": {"about": "In r²SCAN, for the clean boundary in the periodic bicrystal. A bond joins unlike atoms within 2.99 Å. An atom is disturbed if its neighbours lie, as a root mean square, over a tenth of the shortest bond from their places in either grain.", "lattice_constants_A": [4.382, 4.382, 4.382], "energy_J_m2": 1.144, "excess_volume_A3_per_A2": 0.45, "repeat's_area_A2": 33.3, "the_boundary's_plane_is": "no mirror or glide plane", "disturbed_atoms_per_nm2": 54.1, "net_bonds_missing_per_nm2": 15.0, "shortest_distances_A": {"bicrystal": {"Co–Co": 2.59, "Co–Si": 2.22, "Si–Si": 2.55}, "bulk": {"Co–Co": 2.7, "Co–Si": 2.29, "Si–Si": 2.71}}}, "its_electrons": {"method": "r²SCAN", "percent_reflected_at_0.15_eV_below_the_Fermi_level_at_it_and_0.15_eV_above": [93, 77, 72], "least_and_most_Bader_charge_e": {"between_the_crystals": {"Si": [0.44, 0.56], "Co": [-0.69, -0.19]}, "in_the_lower_crystal": {"Si": 0.53, "Co": -0.53}}, "least_and_most_moment_muB": {"Si": [-0.05, 0.01], "Co": [-0.61, 0.83]}}, "structure": {"repeat_in_the_plane_A": [[6.1976, 0.0, 0.0], [3.0988, 5.3673, 0.0]], "lower_crystal": {"fills_the_heights_below_A": 3.241, "vectors_A": [[-3.0988, 5.3673, 0.0], [-6.1976, 0.0, 0.0], [-3.0988, 1.7891, 2.5302]], "atoms_A": [["Co", 3.626, 2.868, 4.332], ["Co", 2.076, 2.72, 7.919], ["Co", 4.272, 4.284, 7.919], ["Co", 4.528, 1.6, 7.919], ["Si", 3.626, 2.868, 9.63], ["Si", 5.175, 3.093, 6.153], ["Si", 3.046, 1.414, 6.153], ["Si", 2.656, 4.098, 6.153]]}, "atoms_between_A": [["Si", 2.078, 1.304, 3.625], ["Si", 3.045, 4.991, 3.626], ["Si", 5.755, 2.31, 3.625], ["Co", 3.626, 2.869, 4.334], ["Si", 6.725, 4.657, 4.572], ["Co", 5.175, 0.932, 5.389], ["Co", 7.372, 2.495, 5.388], ["Co", 4.528, 5.178, 5.39], ["Si", 5.175, 3.094, 6.154], ["Si", 3.047, 1.414, 6.153], ["Si", 2.656, 4.099, 6.157], ["Co", 6.725, 4.657, 6.859], ["Si", 6.726, 1.081, 7.094], ["Co", 4.52, 1.609, 7.933], ["Co", 2.089, 2.724, 7.932], ["Co", 4.268, 4.273, 7.939], ["Si", 2.659, 0.515, 8.677], ["Si", 6.145, 3.219, 8.681], ["Si", 8.277, 4.884, 8.693], ["Co", 6.716, 1.096, 9.364], ["Si", 3.622, 2.882, 9.716], ["Co", 4.283, 0.718, 10.437], ["Co", 7.645, 3.41, 10.437], ["Co", 5.144, 4.541, 10.453], ["Si", 2.155, 1.379, 11.157], ["Si", 5.668, 2.387, 11.165], ["Si", 3.068, 4.828, 11.4], ["Si", 6.858, 4.698, 12.319], ["Co", 7.3, 2.483, 12.841], ["Co", 5.089, 1.044, 12.873], ["Co", 4.883, 3.755, 12.909], ["Si", 3.238, 2.161, 13.551], ["Si", 1.077, 0.392, 13.586], ["Co", 2.557, 4.252, 14.215], ["Si", 5.734, 2.497, 14.54], ["Co", 1.731, 1.96, 15.315], ["Co", 4.134, 0.832, 15.352], ["Co", 4.976, 4.645, 15.393], ["Si", 7.208, 4.049, 16.029], ["Si", 6.23, 0.362, 16.073], ["Si", 3.538, 3.044, 16.106], ["Co", 5.653, 2.484, 16.812], ["Si", 2.578, 0.702, 17.048], ["Co", 1.908, 2.883, 17.847], ["Co", 4.781, 0.209, 17.857], ["Co", 4.131, 4.421, 17.867], ["Si", 6.257, 3.958, 18.631], ["Si", 6.649, 1.267, 18.634], ["Si", 4.107, 2.275, 18.638], ["Co", 2.573, 0.713, 19.338], ["Si", 2.568, 4.286, 19.571], ["Co", 7.223, 2.647, 20.395], ["Co", 5.022, 1.08, 20.392], ["Co", 4.767, 3.771, 20.392], ["Si", 1.02, 0.486, 21.158], ["Si", 3.154, 2.167, 21.16], ["Si", 6.641, 4.845, 21.157]], "upper_crystal": {"fills_the_heights_above_A": 21.51, "vectors_A": [[3.0988, -5.3673, 0.0], [6.1976, 0.0, 0.0], [3.0988, -1.7891, 2.5302]], "atoms_A": [["Co", 5.671, 2.499, 16.805], ["Co", 7.22, 2.647, 20.391], ["Co", 5.024, 1.084, 20.391], ["Co", 4.768, 3.767, 20.391], ["Si", 5.671, 2.499, 22.103], ["Si", 4.121, 2.275, 18.625], ["Si", 6.251, 3.953, 18.625], ["Si", 6.64, 1.27, 18.625]]}}, "notes_on_the_results": {"doubts": ["In r²SCAN, PBEsol and LDA: a crystal has few channels. ", "In r²SCAN, PBEsol and LDA: the program warned of cutoff below recommended.", "In PBEsol and LDA: the program warned of lost moment.", "In the transmission's longer slab r²SCAN leaves a force of 0.11 eV/Å on a relaxed atom."]}, "run_times": ["r²SCAN relaxation between two leads, in our DFT code (99 atoms): 41 s on one H200.", "r²SCAN transmission in our DFT code (217 atoms): 984 s on one H100.", "PBEsol transmission in our DFT code (217 atoms): 398 s on one H100.", "LDA transmission in our DFT code (217 atoms): 517 s on one H100."]}